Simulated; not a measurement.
{"formula": "Pd", "space_group": "Fm-3m", "property": "surface energy and work function", "of": {"face": "(1 1 0)", "termination": "half a plane of Pd, with Pd at 1.38 Å beneath it as cut"}, "method": {"name": "r²SCAN on a slab", "program": "dft", "known_error": "In our r²SCAN tests on four faces of Fe and Ni, work functions were 0.25 to 1.0 eV too low, and Fe's mean surface energy matched measurement; other magnets' are untested."}, "notes": ["The slab was started in the crystal's magnetic order, and no other was tried at the face.", "The surface stress is rough: in our test on one face of a metal, it went from 0.8 to 1.9 N/m with the mesh and the thickness.", "The moments are sizes, for each element's outermost atoms, however deep those lie. Each is within a sphere whose radius is about 0.4 of its atom's shortest bond, so a change in that bond at the face changes the value by that alone.", "The cut leaves half of one plane on each side, and a face that ends in a whole plane can have very different values. The measurements needn't be of this ending.", "The cut breaks 55.4 Pd–Pd (2.77 Å) bonds per nm², for the two new faces together.", "The slab is bare and stoichiometric. A learned potential (PET-OMat) chose its cut and starting positions, from which r²SCAN relaxed it. A reconstruction may have been missed, and no other thickness was tried."], "caution": "The crystal's structure or ground state is in some doubt; see the notes after the results.", "values": {"surface_energy_J_per_m2": 1.81, "work_function_eV": 4.86, "tensile_surface_stress_averaged_over_directions_N_per_m": 1.8, "outer_atoms_move_out_from_slab_middle_A": {"Pd": -0.16}, "moment_within_spheres_of_topmost_atoms_μB": {"Pd": 0.41}, "their_moment_within_spheres_in_the_crystal_μB": {"Pd": 0.44}}, "measured": ["The measured work function is 5.33 eV, on a polycrystal (quoted by Tran et al., arXiv:1902.07811, 2019).", "The measured work function is 5.48 ± 0.23 eV, on the (100) face (quoted by Patra et al., arXiv:1702.08515, 2017).", "The measured work function is 5.07 ± 0.2 eV, on the (110) face (quoted by Patra et al., arXiv:1702.08515, 2017).", "The measured work function is 5.67 ± 0.12 eV, on the (111) face (quoted by Patra et al., arXiv:1702.08515, 2017).", "A measured value depends on the face, and on how clean and flat the surface was.", "Measured on Pd (fcc, Fm-3m): mean surface energy 2.1 J/m².", "Measured: work function 5.13 eV ((110) face, Experiment quoted from Yagi et al.).", "Measured: work function 5.2 eV (single crystal, (110) face, photoemission).", "Measured: work function 5.07 eV ((110) face, from a review of measurements)."], "structure": {"cell": {"a": 3.912}, "sites": [["Pd", "4a", 0, 0, 0]], "relaxed_in": "r²SCAN", "starting_structure": "a measured one from the Crystallography Open Database", "slab": {"atoms": 22, "thickness_A": 15.2, "surface_cell": {"a": 2.77, "b": 7.82, "gamma": 90.0}}}, "ground_state": {"method": "r²SCAN", "program": "dft", "energy_above_hull_meV_per_atom": 0, "magnetic_order": "ferromagnetic"}, "notes_on_the_results": {"notes": ["Another cut of this face gives 1.8 J/m².", "The remaining notes are on the crystal's structure and ground state.", "Learned potentials relaxed some other structures of this formula and put them higher, and DFT didn't calculate them, so one may still be lower.", "DFT often gives a metal weak moments that the real one lacks, so this one's may not be real."]}, "run_times": {"this_property": ["The learned potential PET-OMat, screening and relaxations of candidate slabs, 3 runs (at most 96 atoms): from 17 s to 27 s (both of those: 1 face) on 16 vCPUs (AMD EPYC), summing to 71 s.", "r²SCAN relaxation in a fixed cell, 4 runs (spin-polarised, cell with vacuum): from 15 s (7 atoms, 196 k-points, 2 steps) to 4.7 min (22 atoms, 70 k-points, 3 steps) on 16 vCPUs (Intel Xeon), summing to 7.7 min.", "r²SCAN single point, 5 runs (spin-polarised): from 65 s (7 atoms, 400 k-points, cell with vacuum) to 3.3 min (1 atom, 13,160 k-points) on 4 vCPUs, summing to 10 min.", "r²SCAN single point, 3 runs (spin-polarised): from 94 s (11 atoms, 280 k-points, cell with vacuum) to 4.9 min (22 atoms, 140 k-points, cell with vacuum) on 16 vCPUs, summing to 8.3 min.", "Together these used 5.2 vCPU-hours.", "These runs were for 4 cuts of its faces together."]}}